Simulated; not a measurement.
{"formula": "LaRu2Ge2", "space_group": "I4/mmm", "property": "surface energy and work function", "of": {"face": "(1 0 1)", "termination": "half a plane of La, with Ru at 0.99 Å beneath it as cut"}, "method": {"name": "r²SCAN on a slab", "program": "dft", "known_error": "In our r²SCAN tests, work functions were 0.2 eV too low on average and up to 0.7 (37 faces of 16 crystals), and five elements' mean surface energies within 21% of measurement; compounds' are untested."}, "notes": ["The surface stress is rough: in our test on one face of a metal, it went from 0.8 to 1.9 N/m with the mesh and the thickness.", "The cut leaves half of one plane on each side, and a face that ends in a whole plane can have very different values.", "The cut breaks 16.9 La–Ge (3.35 Å), 16.9 La–Ru (3.33 Å), 8.4 Ru–Ge (2.44 Å) and 8.4 Ru–Ru (3.05 Å) bonds per nm², for the two new faces together.", "The slab is bare and stoichiometric. A learned potential (PET-OMat) chose its cut and starting positions, from which r²SCAN relaxed it. A reconstruction may have been missed, and no other thickness was tried."], "structure": {"cell": {"a": 4.309, "c": 10.135}, "sites": [["La", "2a", 0, 0, 0], ["Ru", "4d", 0, 0.5, 0.25], ["Ge", "4e", 0, 0, 0.3625]], "relaxed_in": "r²SCAN", "starting_structure": "a calculated one from the Materials Project", "slab": {"atoms": 40, "thickness_A": 15.9, "surface_cell": {"a": 4.31, "b": 11.01, "gamma": 90.0}}}, "values": {"surface_energy_J_per_m2": 1.93, "work_function_eV": 3.39, "tensile_surface_stress_averaged_over_directions_N_per_m": 0.7, "outer_atoms_move_out_from_slab_middle_A": {"La": -0.32}}, "ground_state": {"method": "r²SCAN", "program": "dft", "energy_above_hull_meV_per_atom": 0, "magnetic_order": "none"}, "notes_on_the_results": {"notes": ["Another cut of this face gives 1.86 J/m²."]}, "run_times": {"this_property": ["The learned potential PET-OMat, first guess at the structure, which DFT may not use (5 atoms): 7 s on 4 vCPUs (AMD EPYC).", "The learned potential PET-OMat, screening and relaxations of candidate slabs, 3 runs (at most 112 atoms): from 34 s (1 face) to 1.9 min (12 faces) on 16 vCPUs (AMD EPYC), summing to 3.2 min.", "r²SCAN relaxation in a fixed cell (15 atoms, 81 k-points, cell with vacuum, 5 steps): 60 s on 4 vCPUs (Intel Xeon Platinum 8488C).", "r²SCAN relaxation in a fixed cell, 4 runs (cell with vacuum): from 30 s (30 atoms, 36 k-points, 5 steps) to 79 s (40 atoms, 36 k-points, 6 steps) on 16 vCPUs (AMD EPYC), summing to 3.5 min.", "r²SCAN single point, 6 runs: from 14 s (5 atoms, 13×13×13 k-mesh) to 74 s (30 atoms, 81 k-points, cell with vacuum) on 4 vCPUs, summing to 5.2 min.", "r²SCAN single point, 4 runs: from 21 s (20 atoms, 169 k-points, cell with vacuum) to 55 s (40 atoms, 65 k-points, cell with vacuum) on 16 vCPUs (AMD EPYC), summing to 2.5 min.", "Together these used 2.9 vCPU-hours.", "These runs were for 5 cuts of its faces together."]}}